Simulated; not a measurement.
{"formula": "Tl2PtCl6", "space_group": "Fm-3m", "property": "refractive index and optical absorption", "method": {"name": "r²SCAN+rVV10 by independent particles, moved to HSE06's gap, without excitons, local fields, phonons or spin–orbit coupling", "program": "dft", "known_error": "In our tests on 54 crystals with direct gaps over 1.2 eV, it missed the refractive index measured below the gap by 3% on average, while Abbe numbers were about a quarter too high, and absorption near the edge was often only half the measured."}, "notes": ["If p, d or f levels of Tl and Pt form a band edge, spin–orbit coupling mixes them, which can brighten a weak or forbidden transition, though not one that parity forbids.", "If this gap lies between the filled and the empty d levels of Pt, excitations within that shell can absorb light far below it.", "The onsets share the error of HSE06's gap. We have no test on such crystals, and in our tests on nine compounds of Pd, Pt or Ir without moments, none an oxide, fluoride or chloride, HSE06 missed the measured gap by 0.3 eV on average, either way.", "In our tests on five halides of Tl or Pb, HSE06's gap with the coupling was 0.4 to 1.0 eV narrower than the measured one.", "The remaining notes are on the crystal's structure and ground state.", "In our tests on compounds of Rh, Ir, Pd, Pt or Au with oxygen or a halogen, the gap in r²SCAN+rVV10 was typically 30 to 50% narrower than HSE06's, which may itself be too wide."], "caution": "Some of these results are doubtful; see the notes after them.", "values": {"refractive_index_at_long_wavelengths": 2.16, "electronic_permittivity": 4.68, "refractive_index_at_589_nm": 2.26, "abbe_number": null, "onset_of_direct_absorption_at_1_per_μm_eV": 3.44, "onset_above_band_gap_eV": 0.87, "onset_of_direct_absorption_at_10_per_μm_eV": 3.77, "direct_absorption_at_589_nm_per_μm": 0, "efficiency_of_an_ideal_solar_cell_0.5_μm_thick_by_direct_absorption_percent": 3.5}, "structure": {"cell": {"a": 9.694}, "sites": [["Tl", "8c", 0.25, 0.25, 0.25], ["Pt", "4a", 0, 0, 0], ["Cl", "24e", 0.2399, 0, 0]], "relaxed_in": "r²SCAN+rVV10", "starting_structure": "a measured one from the Crystallography Open Database"}, "ground_state": {"method": "r²SCAN+rVV10", "program": "dft", "energy_above_hull_meV_per_atom": 0, "magnetic_order": "none"}, "notes_on_the_results": {"notes": ["Every transition is moved up by 0.88 eV, which makes the least direct gap 2.60 eV, as in HSE06. The band gap in HSE06 is 2.58 eV, and without phonons nothing is absorbed between the two.", "The transition across r²SCAN+rVV10's least direct gap, at X, is forbidden or nearly so: its Kane energy 2|p|²/m is under 0.01 eV. The first transition at that point whose mean Kane energy is 1 eV or more lies 1.05 eV higher.", "Direct absorption that is under 1 per μm, but can still matter in a thick piece, begins at the least direct gap of 2.60 eV.", "Up to 10 eV, the mean ε₂, smoothed, has peaks of 3.6 at 4.5 eV and 8.2 at 6.4 eV.", "The index rises by 0.0828 from 656 to 486 nm, for an Abbe number of 15.2, which doesn't count, since the crystal absorbs at or near those wavelengths.", "Sunlight (AM1.5G) offers 5.3 mA/cm² above the band gap of 2.58 eV, of which a film 500 nm thick on a mirror, with no reflection at its front, absorbs 1.7. With only the radiative loss of a perfect absorber with that gap, a film's efficiency would be 3.5%."]}, "run_times": {"this_property": ["HSE06 single point with band energies (9 atoms, 4×4×4 k-mesh, bands at 1 k-point): 16 s on 16 vCPUs (AMD EPYC).", "r²SCAN+rVV10 single point with independent-particle optics, 2 runs (9 atoms, 4×4×4 k-mesh): 11 s (1 k-point for the optics, 22 empty bands) and 34 s (47 empty bands) on 4 vCPUs (AMD EPYC).", "Together these used 7.3 vCPU-minutes."]}}